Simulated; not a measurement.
{"title": "Dissociative adsorption, on W(110), with half a layer of O in threefold hollows (2×1): InMe₃ dissociates at its bond to Me", "sort": "dissociative adsorption", "process": "Steps of this sort occur in chemical vapour and atomic layer deposition. These molecules and this surface are one of many combinations that were calculated for comparison, and need not be a working process.", "equation": "InMe₃ → InMe₂* + Me*", "notation": "A star marks what is bound to the surface. Me is methyl.", "surface": "W(110), with half a layer of O in threefold hollows (2×1)", "molecules": ["InMe₃, trimethylindium (TMIn)"], "series": [{"series": "on several surfaces: InMe₃ dissociates at its bond to Me", "what_changes": "the surface", "here": "W(110), with half a layer of O in threefold hollows (2×1)"}, {"series": "on W(110), with half a layer of O in threefold hollows (2×1): MMe₃ dissociates at its bond to Me", "what_changes": "the central atom M", "here": "In"}], "method": {"slab": "The slab was cut from the bulk crystal, with 4 atomic layers. The lowest 2 are held at the bulk's places. The cell has r²SCAN+rVV10's own lattice constants. For this record DFT relaxed all but the 32 held atoms of the slab's 72 (W₆₄O₈), in a periodic cell of 10.95 by 10.95 Å at 109° (1.13 nm²) that is 25 Å high.", "dft": "Plane-wave PAW DFT in our DFT code, with a cutoff of 540 eV (around which the plane waves fade out), a 3×3 mesh of k-points centred on Γ, Gaussian smearing of 0.2 eV and a dipole correction. Each gas is one molecule in a box, at the same cutoff. Structures were converged on r²SCAN+rVV10's own forces, to 0.03 eV/Å unless a doubt says otherwise, by our optimiser, in which a learned potential only chooses the next point. Each energy is then a single point with a search for lower electronic states, magnetic ones included. The values in rev-vdW-DF2 and RPBE are such single points on r²SCAN+rVV10's structures, and not those methods' own minima or saddles. RPBE has no dispersion term, so can put a state that dispersion binds, as it does a large adsorbed molecule, far too high. The values on a finer k-mesh are single points on the same structures.", "search": "Paths were searched with the potential PET-MAD (PET-MAD-S 1.6, learned from r²SCAN without spin), with D3(BJ) added. From 16 choices of reacting atoms it relaxed 207 poses with the bonds half made, tried to climb from 32 of them to saddles, and drove the bonds from 20 other starts, and found 16 paths, repeats included. The choices were of these sorts: with the molecule's In brought to an O atom bonded to three W, and its C to a W atom bonded to one O and ten W; with the molecule's In brought to an O atom bonded to three W, and its C to a W atom bonded to two O and ten W; over one W atom; with the molecule's In brought to a W atom bonded to one O and ten W, and its C to a W atom bonded to one O and ten W; with the molecule's In brought to a W atom bonded to two O and ten W, and its C to a W atom bonded to one O and ten W; with the molecule's In brought to a W atom bonded to one O and ten W, and its C to a W atom bonded to two O and ten W. A second learned potential made 161 further searches for saddles and relaxed 200 poses of the adsorbed gas. 6 of the lowest paths were then tried in DFT. The record gives one that runs downhill from the gas if there is one, and otherwise the lowest, preferring those without side reactions. Each saddle has a negative curvature in DFT, and was followed down on both sides. A lower path, or another reaction altogether, may exist. Any barrier between the gas and the path's start wasn't searched for in DFT.", "zero_point_terms": "They are harmonic, from the vibrations of 15 atoms at and around the reacting bonds, with all the others held. Each is for r²SCAN+rVV10's own states, and needn't suit a method whose value is between others.", "warnings": "The optimiser's points go through the program's interface for dynamics, which can warn of a trajectory's energy whenever the search jumps to an unrelated structure. A real change of electronic state at a given structure shows against its single point, and is then listed as a doubt."}, "known_errors": ["This sort of step missed our check against measurements. Against 10 barriers from the gas to the dissociation of H₂, CH₄ and NH₃ on elemental metals, derived from experiments, r²SCAN+rVV10 was off by 0.34 eV on average (55% of their mean size), and too low in 9. Of 24 differences over 0.3 eV between those cases, r²SCAN+rVV10 had the right sign in 24, and was off by 0.26 eV (35%) on average. Most of the references are for a rigid face, where ours relaxes. That of H₂ on Ru is on the way in from the gas, where ours is a later saddle. No precursor was checked.", "In 97 random steps of this kind, searched with one potential, a second search with twice the tries found a path more than 0.1 eV lower, or one with no barrier, in 16, where barriers averaged 0.9 eV. Three slower ones hadn't ended, and neither search can find a mechanism that wasn't among its routes.", "On our structures, mostly of non-metals, VASP's single points repeated 133 of r²SCAN+rVV10's barriers to 0.008 eV on average (1% of their mean size), and 159 reaction energies to 0.012 eV (1%). A finer k-mesh moved such values by under 0.01 eV on average (under 1%), and by 0.17 eV at most.", "Energies are electronic ones, extrapolated to no smearing, with no zero-point, thermal or entropy terms and no spin–orbit coupling. They hold for this slab and coverage, and the slab's size wasn't varied for this case."], "doubts": ["Some of these results are doubtful; see the notes after them."], "reacting_bonds": {"site_and_mechanism": "with the molecule's In brought to a W atom bonded to one O and ten W, and its C to a W atom bonded to one O and ten W", "bonds_to_break": ["In73–C74"], "pairs_that_the_search_drew_together": ["In73–W51", "C74–W52"]}, "outcome": "One saddle was found on the path.", "values": [{"quantity": "barrier", "definition": "The energy of the saddle less that of the path's start.", "eV": {"r²SCAN+rVV10": 0.01, "rev-vdW-DF2": 0.03, "RPBE": 0.1, "r²SCAN+rVV10 on a finer k-mesh": 0.0}, "agreement": "The slab's 2 methods with dispersion span 0.02 eV.", "zero_point_term_to_add_eV": {"r²SCAN+rVV10": 0.0}}, {"quantity": "saddle's energy from the gas", "definition": "The energy of the saddle less that of the reactants apart. It's negative where the saddle lies below the gas's level.", "eV": {"r²SCAN+rVV10": -0.89, "rev-vdW-DF2": -0.63, "RPBE": 0.54, "r²SCAN+rVV10 on a finer k-mesh": -0.9}, "agreement": "The slab's 2 methods with dispersion agree on the sign, and span 0.26 eV, or 29% of r²SCAN+rVV10's value. RPBE, without dispersion, has the opposite sign to r²SCAN+rVV10.", "zero_point_term_to_add_eV": {"r²SCAN+rVV10": 0.0}}, {"quantity": "reverse barrier", "definition": "The energy of the saddle less that of the path's end.", "eV": {"r²SCAN+rVV10": 1.0, "rev-vdW-DF2": 0.92, "RPBE": 0.63, "r²SCAN+rVV10 on a finer k-mesh": 0.96}, "agreement": "The slab's 2 methods with dispersion span 0.08 eV, or 8% of r²SCAN+rVV10's value.", "zero_point_term_to_add_eV": {"r²SCAN+rVV10": -0.07}}, {"quantity": "largest rise", "definition": "Each method's own largest rise from one state to a later one, between the reactants and the products, among the states that it calculated. In r²SCAN+rVV10 it's from the path's start to the saddle.", "eV": {"r²SCAN+rVV10": 0.01, "rev-vdW-DF2": 0.03, "RPBE": 0.54, "r²SCAN+rVV10 on a finer k-mesh": 0.0}, "agreement": "The slab's 2 methods with dispersion span 0.02 eV.", "zero_point_term_to_add_eV": {"r²SCAN+rVV10": 0.0}}, {"quantity": "adsorption energy", "definition": "The energy of the path's start less that of the reactants apart. It's negative where the gas binds, before it reacts. Only places near the reacting sites were searched.", "eV": {"r²SCAN+rVV10": -0.9, "rev-vdW-DF2": -0.66, "RPBE": 0.44, "r²SCAN+rVV10 on a finer k-mesh": -0.9}, "agreement": "The slab's 2 methods with dispersion agree on the sign, and span 0.24 eV, or 27% of r²SCAN+rVV10's value. RPBE, without dispersion, has the opposite sign to r²SCAN+rVV10.", "zero_point_term_to_add_eV": {"r²SCAN+rVV10": 0.0}}, {"quantity": "reaction energy", "definition": "The energy of the path's end less that of the reactants apart. It's negative where the step releases energy. The product is the minimum in which this path ends, and may not be the lowest.", "eV": {"r²SCAN+rVV10": -1.89, "rev-vdW-DF2": -1.55, "RPBE": -0.09, "r²SCAN+rVV10 on a finer k-mesh": -1.86}, "agreement": "The slab's 2 methods with dispersion agree on the sign, and span 0.34 eV, or 18% of r²SCAN+rVV10's value. RPBE, without dispersion, has the same sign as r²SCAN+rVV10.", "zero_point_term_to_add_eV": {"r²SCAN+rVV10": 0.07}}, {"quantity": "reaction energy to the lowest product found", "definition": "The same equation's energy, to the lowest product of a separate search over sites and conformers, which a learned potential proposed and DFT relaxed. No path to that product was calculated. This case's series take this value. Its route or site, before it relaxed: with the molecule's In brought to a W atom bonded to one O and ten W, and its C to a W atom bonded to one O and ten W. In it In73 is bonded to C78, C82, W50, W62 and W51; C74 is bonded to H76, H75, H77, W52, W64 and W49.", "eV": {"r²SCAN+rVV10": -2.3, "rev-vdW-DF2": -1.98, "RPBE": -0.52, "r²SCAN+rVV10 on a finer k-mesh": -2.26}, "agreement": "The slab's 2 methods with dispersion agree on the sign, and span 0.32 eV, or 14% of r²SCAN+rVV10's value. RPBE, without dispersion, has the same sign as r²SCAN+rVV10."}], "rate_constants": {"about": "log₁₀ of rates in s⁻¹ over one saddle at one site, by harmonic transition-state theory. Each takes its method's energies, and r²SCAN+rVV10's quantum vibrations of the atoms that the zero-point terms cover, with those under 50 cm⁻¹ raised to that. The spread is that of the methods with dispersion. It isn't the whole error, since tunnelling, other paths, anharmonic motion and the other atoms' entropy are left out. None is given where a barrier is too low for the theory, or from a molecule that the method binds by under 3kT. They haven't been checked against measurements, and aren't rates of growth or etching.", "tables": [{"of": "From the gas over the saddle. It's for a free site and an ideal gas at 1 Torr, and holds while adsorbed molecules mostly desorb again. None is given where they would mostly fill the site.", "rates": [{"celsius": 400, "log10_per_second": {"r²SCAN+rVV10": null, "rev-vdW-DF2": 4.3, "RPBE": -4.5}}]}, {"of": "Backwards from the path's end over the saddle.", "rates": [{"celsius": 100, "log10_per_second": {"r²SCAN+rVV10": 1.0, "rev-vdW-DF2": 2.0, "RPBE": 5.9}, "spread_in_decades": 1.0}, {"celsius": 200, "log10_per_second": {"r²SCAN+rVV10": 3.8, "rev-vdW-DF2": 4.6, "RPBE": 7.6}, "spread_in_decades": 0.8}, {"celsius": 300, "log10_per_second": {"r²SCAN+rVV10": 5.6, "rev-vdW-DF2": 6.2, "RPBE": 8.8}, "spread_in_decades": 0.6}, {"celsius": 400, "log10_per_second": {"r²SCAN+rVV10": 6.8, "rev-vdW-DF2": 7.4, "RPBE": 9.6}, "spread_in_decades": 0.6}]}]}, "notes": ["In the potential, 3 of the 16 paths that were found reached the product with no saddle."], "states": {"about": "All of these are r²SCAN+rVV10's, unless a key names another method. An atom's number is its place in the cell, and a bonded neighbour is any atom within about 1.3 times the sum of the covalent radii, which at a saddle can be a mere contact. Energies count from the surface before the step, with any arriving gas far away. An imaginary wavenumber is from DFT's curvature along a direction that the optimiser's model gave, so its size is a lower limit. Where a molecule has no bound empty level, its LUMO is a state of its box. A d band's centre is taken from 10 eV below the Fermi level to 5 eV above. The dipole is the whole cell's, and is positive where its positive end is on top.", "in_order": [{"state": "the surface before the step", "is": "a minimum", "bonded_neighbours_Å": {"W51": "O67 2.04, 10 W at 2.63 to 3.20", "W52": "O68 2.04, 10 W at 2.63 to 3.19"}, "bader_charges_e": {"W51": 0.38, "W52": 0.38}, "work_function_eV": 5.13, "d_band_centres_from_the_fermi_level_eV": {"W51": -0.55, "W52": -0.55}, "dipole_e_Å": 0.0}, {"state": "the arriving gas", "is": "a molecule of InC₃H₉", "lengths_Å": {"In73–C74": 2.17}, "bonded_neighbours_Å": {"In73": "C74 2.17, C78 2.17, C82 2.17", "C74": "H77 1.09, H76 1.09, H75 1.09, In73 2.17"}, "bader_charges_e": {"In73": 1.23, "C74": -0.38}, "homo_lumo_gap_eV": {"r²SCAN+rVV10": 4.75}}, {"state": "the path's start", "is": "a minimum", "energy_eV": -0.9, "lengths_Å": {"In73–C74": 2.21, "In73–W51": 3.63, "C74–W52": 3.28}, "bonded_neighbours_Å": {"W51": "O67 2.07, 10 W at 2.62 to 3.18", "W52": "O68 2.08, 10 W at 2.63 to 3.21", "In73": "C78 2.17, C82 2.18, C74 2.21, O67 2.46", "C74": "H75 1.09, H77 1.09, H76 1.11, In73 2.21"}, "bader_charges_e": {"W51": 0.35, "W52": 0.41, "In73": 1.29, "C74": -0.38, "sum over the atoms from the gas": 0.03}, "work_function_eV": 5.0, "dipole_e_Å": 0.07, "other_bonds_since_the_reactants": "O67–In73 formed"}, {"state": "the saddle", "is": "a saddle", "energy_eV": -0.89, "lengths_Å": {"In73–C74": 2.23, "In73–W51": 3.55, "C74–W52": 3.01}, "imaginary_wavenumber_per_cm": 28, "bonded_neighbours_Å": {"W51": "O67 2.08, 10 W at 2.62 to 3.18", "W52": "O68 2.10, 10 W at 2.63 to 3.23", "In73": "C78 2.16, C82 2.18, C74 2.23, O67 2.41", "C74": "H75 1.09, H77 1.10, H76 1.12, In73 2.23"}, "bader_charges_e": {"W51": 0.34, "W52": 0.44, "In73": 1.3, "C74": -0.4, "sum over the atoms from the gas": 0.04}, "work_function_eV": 4.87, "dipole_e_Å": 0.15, "other_bonds_since_the_reactants": "O67–In73 formed"}, {"state": "the path's end", "is": "a minimum", "energy_eV": -1.89, "lengths_Å": {"In73–C74": 3.84, "In73–W51": 3.96, "C74–W52": 2.29}, "bonded_neighbours_Å": {"W51": "O67 2.13, 10 W at 2.62 to 3.21", "W52": "O68 2.17, C74 2.29, 10 W at 2.64 to 3.22", "In73": "C78 2.14, C82 2.14, O67 2.25, O68 2.32, W56 3.26", "C74": "H77 1.09, H75 1.10, H76 1.12, W52 2.29, W64 2.49, W49 2.55"}, "bader_charges_e": {"W51": 0.28, "W52": 0.53, "In73": 1.4, "C74": -0.53, "sum over the atoms from the gas": 0.29}, "work_function_eV": 3.94, "dipole_e_Å": 0.73, "other_bonds_since_the_reactants": "W49–C74, W56–In73, W64–C74, O67–In73 and O68–In73 formed"}]}, "structures": {"about": "Positions in Å of the reacting groups and the atoms that hold them, with the vacuum along +z. The slab is periodic in its plane, so two bonded atoms may be printed a cell apart. The minima and saddles are r²SCAN+rVV10's.", "the path's start": "W49 3.56 5.25 12.66; W51 5.36 0.07 12.65; W52 4.46 2.65 12.69; W56 7.32 2.56 12.71; W64 1.83 2.55 12.72; O67 6.79 0.91 13.89; O68 5.95 3.51 13.85; In73 5.78 1.03 16.12; C74 3.88 2.14 15.89; H75 3.03 1.47 15.93; H76 3.77 2.75 14.97; H77 3.81 2.86 16.70; C78 7.56 2.11 16.74; H79 7.58 3.08 16.25; H80 8.45 1.54 16.45; H81 7.59 2.27 17.82; C82 5.47 -1.11 16.35; H83 5.25 -1.32 17.40; H84 4.61 -1.45 15.76; H85 6.35 -1.68 16.06", "the saddle": "W49 3.56 5.25 12.65; W51 5.36 0.07 12.65; W52 4.45 2.64 12.73; W56 7.32 2.56 12.70; W64 1.82 2.55 12.71; O67 6.80 0.91 13.89; O68 5.98 3.53 13.86; In73 5.69 1.15 16.01; C74 3.82 2.33 15.66; H75 2.95 1.71 15.84; H76 3.58 2.90 14.72; H77 3.87 3.14 16.39; C78 7.36 2.27 16.78; H79 7.37 3.27 16.34; H80 8.29 1.76 16.53; H81 7.32 2.38 17.87; C82 5.27 -0.97 16.30; H83 5.14 -1.15 17.37; H84 4.35 -1.27 15.79; H85 6.10 -1.57 15.94", "the path's end": "W49 3.52 5.23 12.70; W51 5.36 0.10 12.67; W52 4.45 2.64 12.72; W56 7.32 2.57 12.65; W64 1.81 2.57 12.72; O67 6.87 0.90 13.95; O68 6.03 3.43 13.99; In73 6.66 2.14 15.81; C74 3.29 3.46 14.52; H75 2.32 3.11 14.90; H76 3.29 4.54 14.79; H77 4.03 3.01 15.19; C78 8.56 2.98 16.31; H79 8.64 3.97 15.87; H80 9.35 2.35 15.91; H81 8.67 3.05 17.40; C82 4.94 1.18 16.65; H83 4.39 1.83 17.32; H84 4.28 0.84 15.85; H85 5.29 0.31 17.20"}, "notes_on_the_results": {"doubts": ["One of the potential's lowest adsorbed complexes reacted as DFT relaxed it, by this step or another, so there may be a way with no barrier, or a deeper well before the saddle."]}, "run_times": ["search for the step's paths with the learned potential PET-MAD and D3(BJ) (85 atoms): 2,138 s on 16 vCPUs (Intel Xeon).", "first guesses at the step's saddles with the learned potential PET-MAD and D3(BJ) (85 atoms): 293 s on 16 vCPUs (AMD EPYC).", "searches for saddles and their ends with a learned potential, and not DFT, 3 runs (85 atoms): 29 to 288 s each on one shared H100.", "turning groups about their bonds, with no energies: 2 s on 4 vCPUs (AMD EPYC).", "relaxations with a learned potential, and not DFT, 2 runs (85 atoms): 22 to 26 s each on one shared H100.", "checks of the proposed structures with the learned potential PET-MAD and D3(BJ), 2 runs (85 atoms): 15 to 92 s each on 8 vCPUs (Intel Xeon).", "r²SCAN+rVV10 relaxation in our DFT code, with the learned potential PET-MAD choosing the steps, 9 runs (72 to 85 atoms): 165 to 1,024 s each on 16 vCPUs (AMD EPYC, Intel Xeon).", "r²SCAN+rVV10 single point in our DFT code, with a search for lower electronic states, 12 runs (72 to 85 atoms): 597 to 1,782 s each on 16 vCPUs (AMD EPYC, AMD EPYC 9755, Intel Xeon).", "r²SCAN+rVV10 relaxation of a molecule in our DFT code, with the learned potential PET-MAD choosing the steps (13 atoms): 21 s on 8 vCPUs (AMD EPYC).", "r²SCAN+rVV10 single point of a molecule in our DFT code, with a search for lower electronic states, 2 runs (13 atoms): 23 to 51 s each on 8 vCPUs (AMD EPYC, Intel Xeon).", "r²SCAN+rVV10 search for saddles and their ends in our DFT code, with the learned potential PET-MAD choosing the steps (85 atoms): 5,655 s on 16 vCPUs (AMD EPYC).", "search for the lowest product with the learned potential PET-MAD and D3(BJ) (85 atoms): 342 s on 16 vCPUs (Intel Xeon).", "rev-vdW-DF2 single point in our DFT code, with a search for lower electronic states, 2 runs (72 to 85 atoms): 497 to 740 s each on 16 vCPUs (Intel Xeon).", "RPBE single point in our DFT code, with a search for lower electronic states, 2 runs (72 to 85 atoms): 303 to 460 s each on 16 vCPUs (Intel Xeon).", "r²SCAN+rVV10 single point in our DFT code, with a search for lower electronic states, 2 runs (72 to 85 atoms): 1,483 to 1,495 s each on 32 vCPUs (Intel Xeon).", "rev-vdW-DF2 single point of a molecule in our DFT code, with a search for lower electronic states (13 atoms): 50 s on 8 vCPUs (Intel Xeon).", "RPBE single point of a molecule in our DFT code, with a search for lower electronic states (13 atoms): 12 s on 8 vCPUs (AMD EPYC).", "rev-vdW-DF2 single points on 3 structures in our DFT code, with a search for lower electronic states (85 atoms): 1,013 s on 16 vCPUs (AMD EPYC).", "RPBE single points on 3 structures in our DFT code, with a search for lower electronic states (85 atoms): 1,108 s on 16 vCPUs (Intel Xeon).", "r²SCAN+rVV10 single points on 3 structures in our DFT code, with a search for lower electronic states (85 atoms): 5,163 s on 32 vCPUs (Intel Xeon).", "r²SCAN+rVV10 force constants by finite differences in our DFT code, 4 runs (72 to 85 atoms): 374 to 6,434 s each on 16 vCPUs (AMD EPYC, Intel Xeon).", "r²SCAN+rVV10 force constants by finite differences in our DFT code (13 atoms): 747 s on 8 vCPUs (Intel Xeon)."]}